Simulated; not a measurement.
{"formula": "Ba2TiSi2O8", "space_group": "P4bm", "property": "core-level binding energy in X-ray photoemission", "of": {"line": "O 1s"}, "method": {"name": "HSE06 without the valence electrons' spin–orbit coupling, with a core electron taken out of one atom in a supercell of 52 atoms, and the valence electrons relaxed (ΔSCF)", "program": "dft", "known_error": "In our tests without moments, this calculation in HSE06 missed 25 measured lines of B to Ti by 0.45 eV on average, mostly on the low side."}, "notes": ["The hole leaves the supercell charged. The DFT code adds 0.72 eV for its periodic images, with the electrons' permittivity of 3.1 to 3.2 that it gives in r²SCAN.", "Counted from the valence band's top, an energy tells as much of that top as of the atom's charge, and a spectrum that is counted from the Fermi level would lie higher.", "The sites of O are numbered as the structure lists them, and a value without a site is the mean over its atoms.", "The energies are the calculation's own, with no measured line to set their scale. In the supercell, the DFT code's search for a lower state of the electrons was off. Satellites, vibrations and surfaces are left out.", "The remaining notes are on the crystal's structure and ground state.", "In a wide-gap oxide of Ti, V, Nb, Ta, Mo or W, the gap in r²SCAN is typically 0 to 15% below the measured edge of absorption, by our tests."], "values": {"binding_energy_from_the_valence_band_top_eV": 526.84, "binding_energy_from_the_valence_band_top_by_site_eV": {"O1": 526.18, "O2": 528.13, "O3": 526.38, "O4": 526.92}, "counted_from": "the valence band's top"}, "structure": {"cell": {"a": 8.552, "c": 5.214}, "sites": [["Ba", "4c", 0.1731, 0.6731, 0], ["Ti", "2a", 0, 0, 0.4596], ["Si", "4c", 0.3719, 0.8719, 0.4831], ["O", "2a", 0, 0, 0.7833], ["O", "2b", 0.5, 0, 0.3673], ["O", "4c", 0.3736, 0.8736, 0.7884], ["O", "8d", 0.0772, 0.2073, 0.3518]], "relaxed_in": "r²SCAN", "starting_structure": "a measured one from the Crystallography Open Database"}, "ground_state": {"method": "r²SCAN", "program": "dft", "energy_above_hull_meV_per_atom": 0, "magnetic_order": "none"}, "notes_on_the_results": {"notes": ["The same calculation in plain r²SCAN gives a mean of 528.32 eV. Part of that difference is the core's own, and alike in all of the element's crystals."]}, "run_times": {"this_property": ["HSE06 single point (26 atoms, 16 k-points): 25 s on 16 vCPUs (AMD EPYC).", "r²SCAN DFPT permittivity and Born charges with their ground state (26 atoms, 24 k-points, further k-points of its own for the field's response): 20 s on 16 vCPUs (AMD EPYC).", "pydefect, image-charge correction: 2 s on 4 vCPUs (Intel Xeon).", "HSE06 ΔSCF core-level binding energy from a ground state and a spin-polarised core-hole run, 2 runs (52 atoms, 2×2×2 k-mesh): 12 to 25 min each on 16 vCPUs.", "HSE06 ΔSCF core-level binding energy from a ground state and a spin-polarised core-hole run, 2 runs (52 atoms, 2×2×2 k-mesh): 5.3 to 23 min each on 32 vCPUs.", "r²SCAN single point (26 atoms, 16 k-points): 11 s on 4 vCPUs (AMD EPYC).", "r²SCAN ΔSCF core-level binding energy from a ground state and a spin-polarised core-hole run, 4 runs (52 atoms, 2×2×2 k-mesh): 26 to 57 s each on 16 vCPUs, summing to 2.7 min.", "Together these used 26 vCPU-hours."]}}